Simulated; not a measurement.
{"formula": "Ca4Ni3C4N", "space_group": "C2/m", "property": "orbital make-up of the electronic states", "method": {"name": "r²SCAN, with Löwdin's projections of the states", "program": "our DFT code", "known_error": "In our tests on 61 crystals, our DFT code and VASP agreed within 0.05 eV on a centre and 1 point on a share nine times in ten, but another choice of orbitals often changes a share by 10 to 60% of itself, and typically moves a centre by 0.1 eV, or by 0.3 for an early metal's d and 0.7 for a metal's p."}, "notes": ["Our DFT code projects the states on free atoms' orbitals, made orthogonal by Löwdin's method, and our own script averages over energy, so counts and shares are approximate.", "A shell's centre is the mean energy of the middle 80% of its filled states, over all its element's atoms, and its marks are the means around their 10% and 90% points. Its count includes its share of the bonds, so a formally empty shell has one too.", "What a shell has below the lowest energy that is counted, as in the 2s bands of N, O and F, is left out, so its count can be short.", "Energies are from the Fermi level, and states are counted down to −12 eV. A shell may have gaps between its marks, so its centre is a mean and needn't be a level. Weight in a distant band can pull a mark far out, and the centre too.", "Densities of states are of both spins, and are converged to about 5%, except beside narrow peaks and in dips. Those at the Fermi level are averaged over about 0.1 eV, so beside a steep edge they take in its tail.", "The rest of the states lies in shells that aren't named, such as most elements' outer s, or in no orbital, as between the atoms. Most metals' empty p shells aren't projected on, so their neighbours' counts and shares take in part of that weight.", "The empty d shell of Ca is projected on for the shares, and not for the counts.", "The d shell of Ca is wide enough to take in part of the neighbours' states, so its weight at the Fermi level can be too high."], "caution": "The crystal's structure or ground state is in some doubt; see the notes after the results.", "values": {"filled_shells": {"Ni 3d": {"electrons_per_atom": 8.8, "centre_eV": -2.38, "lower_mark_eV": -4.6, "upper_mark_eV": -1.3}, "C 2p": {"electrons_per_atom": 3.3, "centre_eV": -5.05, "lower_mark_eV": -7.6, "upper_mark_eV": -2.2}, "N 2p": {"electrons_per_atom": 4.5, "centre_eV": -5.94, "lower_mark_eV": -7.8, "upper_mark_eV": -2.5}}, "states_at_the_fermi_level_per_eV_per_atom": 0.3, "mean_states_per_eV_per_atom_in_ranges_from_the_fermi_level": {"−1.5 to 0 eV": 0.33, "−0.3 to 0 eV": 0.2, "0 to 0.3 eV": 0.53, "0 to 1.5 eV": 0.5}, "shares_at_the_fermi_level_percent": {"Ca 3d": 36, "Ni 3d": 24, "C 2p": 19, "N 2p": 5, "the rest": 16}, "states_at_the_fermi_level_per_eV_per_atom_of_its_element": {"Ca 3d": 0.33, "Ni 3d": 0.29, "C 2p": 0.18, "N 2p": 0.17}}, "structure": {"cell": {"a": 10.985, "b": 3.724, "c": 9.769, "beta": 113.02}, "sites": [["Ca", "4i", 0.1003, 0, 0.4014], ["Ca", "4i", 0.2603, 0, 0.8383], ["Ni", "2a", 0, 0, 0], ["Ni", "4i", 0.4561, 0, 0.1598], ["C", "4i", 0.3269, 0, 0.386], ["C", "4i", 0.3964, 0, 0.3049], ["N", "2b", 0, 0.5, 0]], "relaxed_in": "r²SCAN", "starting_structure": "a calculated one, made by putting other elements into a structure from the Materials Project or the Crystallography Open Database and relaxing it with the learned potential PET-OMat"}, "ground_state": {"method": "r²SCAN", "program": "our DFT code", "energy_above_hull_meV_per_atom": 53, "magnetic_order": "antiferromagnetic", "kind_of_order_is_decided_in_this_method": false}, "notes_on_the_results": {"notes": ["Within 1.5 eV of the Fermi level the density of states, per eV and atom and averaged over about 0.1 eV, is highest (0.85) at −1.25 eV. Within 1.5 eV of the Fermi level it is lowest (0.11) at −0.75 eV.", "The remaining notes are on the crystal's structure and ground state.", "The magnetic order is undecided, since the lowest states are too close to rank with confidence. DFT often gives a metal weak moments that the real one lacks, so this one's may not be real."]}, "run_times": {"this_property": ["Our DFT code, r²SCAN single point with density of states, 2 runs (24 atoms, 400 k-points, 1,944-point k-mesh for the density of states, spin-polarised): 7.1 to 8.0 min each on 16 vCPUs (AMD EPYC).", "Of these, the runs added for the analysis of the shells (methods run: r²SCAN) used 2.1 vCPU-hours.", "Of these, the runs added for the analysis of the Fermi level (methods run: r²SCAN) used 1.9 vCPU-hours.", "A calculation may also rest on runs that weren't added for it."]}}